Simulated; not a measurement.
{"formula": "LiCoO2", "space_group": "R-3m", "property": "relaxed structure and ground state", "method": {"name": "B3LYP", "program": "dft", "in_general": "The crystal is relaxed with density functional theory in a plane-wave PAW code, using B3LYP, a hybrid functional that was fitted to molecules, with a fifth of exact exchange, with spin. DFT starts from a learned potential's guess (PET-MAD or PET-OMat) where that lies near the starting structure, and from the starting structure too where the guess goes far. A few collinear magnetic orders are tried wherever a moment survives, and the relaxation keeps the starting symmetry unless such an order lowers it. All this is at 0 K, for perfectly ordered crystals, without zero-point energy, spin–orbit coupling, a Hubbard U or long-range dispersion forces. Here r²SCAN relaxes each crystal first and searches its magnetic orders. B3LYP then relaxes it again on a coarser k-mesh, and its energy is corrected to the usual mesh by the change that r²SCAN shows between the two. In HSE06, where we tested it, that leaves an error of about 2 meV per atom in an insulator, and up to 20 in a metal. Where both functionals give a crystal no moments and a gap of over 0.15 eV, and r²SCAN shows that the coarser mesh displaces its structure, that is corrected in the same way.", "caveats": ["The hcp Co that was compared keeps the crystal's symmetry. In our tests in HSE06, a state of its d orbitals with lower symmetry lay up to 0.11 eV per atom below that, though still above fcc Co.", "If this gap lies between the filled and the empty d levels of Co, a hybrid may overstate it, since in pyrite HSE06 sets such levels over 1 eV farther apart than GW does (Zhang and Jiang, 2021, Front. Chem. 9, 747972)."]}, "notes": ["The hcp Co that was compared keeps the crystal's symmetry. In our tests in HSE06, a state of its d orbitals with lower symmetry lay up to 0.11 eV per atom below that, though still above fcc Co."], "values": {"volume_Å3_per_atom": 8.14, "density_g_per_cm3": 4.99, "formation_energy_eV_per_atom": -1.844, "band_gap_eV": 4.33, "least_direct_gap_eV": 4.41, "magnetic_order": "none"}, "structure": {"cell": {"a": 2.828, "c": 14.112}, "sites": [["Li", "3a", 0, 0, 0], ["Co", "3b", 0, 0, 0.5], ["O", "6c", 0, 0, 0.239]], "relaxed_in": "B3LYP", "starting_structure": "a measured one from the Crystallography Open Database", "before_relaxation": {"space_group": "R-3m", "cell": {"a": 2.815, "c": 14.052}, "sites": [["Li", "3a", 0, 0, 0], ["Co", "3b", 0, 0, 0.5], ["O", "6c", 0, 0, 0.2397]]}}, "measured": ["Measured at 298 K: a = 2.815 Å and c = 14.052 Å (Lin et al., Crystal Growth & Design, 2012; COD 4505482). The relaxed volume is 1.4% larger. In the measured cell, the relaxed fractional coordinates put every atom within 0.01 Å of its measured place."], "notes_on_the_results": {"notes": ["Relaxed LiCoO₂: space group R-3m, 4 atoms in the primitive cell, 8.14 Å³ per atom, 4.99 g/cm³", "Neighbours: Li has 6 O at 2.11 Å [LiO₆ octahedron, angles 84 to 96°]. Co has 6 O at 1.93 Å [CoO₆ octahedron, angles 86 to 94°]. O has 3 Co at 1.93 Å and 3 Li at 2.11 Å. The shortest Li–Li distance is 2.83 Å, Co–Co 2.83 Å and Li–Co 2.86 Å.", "Formation energy: −1.844 eV per atom, from bcc Li (space group Im-3m), ferromagnetic fcc Co (space group Fm-3m; B3LYP puts this form 191 meV per atom lower than hcp Co) and O₂ molecules.", "Magnetism: no moments. No lower state with moments came from a search in r²SCAN, or from a start with high spins in B3LYP.", "r²SCAN had relaxed the crystal to 7.94 Å³ per atom.", "Band gap (B3LYP): 4.33 eV, indirect, from a point near k = (0.18, 0.01, 1.33) to a point near k = (0.27, 0, 1.13). At their nearest, the two edges' k-points lie 0.23 Å⁻¹ apart. The least direct gap is 4.41 eV, at a point near k = (0.24, 0, 1.14). If this gap lies between the filled and the empty d levels of Co, a hybrid may overstate it, since in pyrite HSE06 sets such levels over 1 eV farther apart than GW does (Zhang and Jiang, 2021, Front. Chem. 9, 747972). On this structure r²SCAN's gap is 1.87 eV, and its least direct gap is 1.92 eV. Here k is in the reciprocal axes of the conventional cell."]}, "run_times": {"this_calculation": ["r²SCAN single point, 10 runs: from 1 s (4 atoms, 196 k-points, light settings) to 9 s (8 atoms, 256 k-points, spin-polarised, light settings) on 4 vCPUs (Intel Xeon), summing to 42 s.", "r²SCAN relaxation (4 atoms, 256 k-points, 5 steps): 4 s on 4 vCPUs (Intel Xeon).", "B3LYP single point, 2 runs (4 atoms, 196 k-points): 10 s (spin-polarised) and 18 s on 16 vCPUs (Intel Xeon).", "PBEsol+U single point, 6 runs (4 atoms, 108 k-points, spin-polarised): 2 to 9 s each on 4 vCPUs (Intel Xeon), summing to 28 s.", "PBEsol+U search for the lowest filling of the orbitals (4 atoms, 108 k-points, spin-polarised, light settings): 8 s on 4 vCPUs (Intel Xeon).", "B3LYP single point, with its SCF unconverged, 2 runs (4 atoms, 196 k-points, spin-polarised): 5 to 21 s each on 16 vCPUs (Intel Xeon).", "B3LYP relaxation (4 atoms, 196 k-points, 5 steps): 19 s on 16 vCPUs (Intel Xeon).", "r²SCAN single point with band energies, 2 runs (4 atoms, 256 k-points): 1 s (bands at 25 k-points) and 3 s (bands at 182 k-points) on 4 vCPUs (Intel Xeon).", "B3LYP single point with band energies (4 atoms, 256 k-points, bands at 5 k-points): 59 s on 16 vCPUs (Intel Xeon).", "Together these used 41 vCPU-minutes."]}}